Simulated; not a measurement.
{"formula": "HfVCr", "space_group": "Imma", "property": "a calculation that gave no result", "of": {"calculation": "magnetocrystalline anisotropy", "settings": {"functional": "r2SCAN", "self-consistent": false}}, "method": {"name": "magnetocrystalline anisotropy, for the crystal as relaxed in r²SCAN", "program": "dft"}, "notes": ["The remaining notes are on the crystal's structure and ground state.", "r²SCAN puts the magnetic metals Cr, Fe and Co too low in energy beside many of their compounds, so one that has been made can seem unstable, most of all where that element is among its competing phases.", "r²SCAN can give a metal moments that are too large, or that the real one lacks, and can choose the wrong order."], "caution": "The crystal's structure or ground state is in some doubt; see the notes after the results.", "structure": {"cell": {"a": 5.069, "b": 5.143, "c": 7.354}, "sites": [["Hf", "4e", 0, 0.25, 0.6259], ["V", "4a", 0, 0, 0], ["Cr", "4c", 0.25, 0.25, 0.25]], "relaxed_in": "r²SCAN", "starting_structure": "a calculated one from the Open Quantum Materials Database"}, "ground_state": {"method": "r²SCAN", "program": "dft", "energy_above_hull_meV_per_atom": 32, "magnetic_order": "antiferromagnetic"}, "notes_on_the_results": {"notes": ["The anisotropy is not settled, since the spins' response to spin–orbit coupling comes out unstable. An unstable response may be the method's fault, or the calculated collinear order may be no minimum.", "The remaining notes are on the crystal's structure and ground state.", "In its magnetic order, a distortion strains the crystal by up to 0.5%, which is averaged out in the structure that is given."]}, "run_times": {"this_calculation": ["r²SCAN single point with force-theorem magnetic anisotropy, stopped by an error, 3 runs (6 atoms, 392 k-points, spin-polarised): 75 s to 3.1 min each on 16 vCPUs (AMD EPYC), summing to 5.8 min."]}}